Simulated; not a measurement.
{"material": "monolayer WS₂ on Pb(110)", "family": "contacts to monolayer semiconductors", "design": {"channel": "WS2", "contact": "Pb", "face": "(110)"}, "system": "monolayer WS₂ on Pb(110)", "channel": "WS₂", "contact": "Pb", "contact_structure": "fcc", "contact_face": "(110)", "method": "One unstrained sheet on a slab of the contact, relaxed in r²SCAN+rVV10 by our DFT code, with 0.1 eV of Gaussian smearing, from a structure that the learned potential PET-MAD had chosen and relaxed. The free sheet's HSE06 band edges, with spin–orbit shifts from r²SCAN in VASP, are placed by the electrostatic potential at the sheet's innermost atoms. The values are the cells' weighted mean.", "check_against_measurements": {"summary": "Against published spectra of 18 monolayers on clean conductors (such as those of Bruix et al.), hole barriers were 0.20 eV off (root mean square, and 0.64 at worst), and the change from one channel to another 0.13 eV off, while three monolayer transistors' electron barriers (Xing et al. and Liu et al.) were 0.16 to 0.63 eV under the calculated ones. The change from one contact to another is much less sure: in those spectra it was 0.23 eV off, no better than predicting no change (0.20), and in devices, mostly of thicker flakes that were calculated as one sheet, it was 0.34 eV off against 0.42, a gain that rests on one laboratory's series, with only 5 of 14 large calculated changes measured at half their size or more. One more measured contact gave no result, as its relaxation didn't settle. A later comparison, with one spectrum each of MoSSe, WSSe, PtTe₂, phosphorene, arsenene and PbI₂ (such as that of Sakano et al.), was worse: their hole barriers were 0.38 eV off (0.73 for phosphorene), and a change of channel 0.41 eV, against 0.73 for predicting none. Beyond those, only the dichalcogenides of Mo and W, PtSe₂, InSe and GaSe were compared. The other properties, the metallic compounds and most of the other contacts weren't.", "properties": {"electron barrier": {"bar": "missed, with an error of 0.23 eV in a change of contact in spectra, against 0.20 for predicting no change, though it met the bar in devices and, over all the spectra, for a change of channel", "least_change_taken_as_resolved": "0.45 eV"}, "hole barrier": {"bar": "missed, with an error of 0.23 eV in a change of contact in spectra, against 0.20 for predicting no change, though it met the bar in devices and, over all the spectra, for a change of channel", "least_change_taken_as_resolved": "0.45 eV"}}, "failed": {"a barrier's change between two contacts, against spectra": "an error in a change of 0.23 eV, against a bar of 0.40 and 0.20 for predicting no change, though it beat that against devices"}}, "limits": "This is an ideal, clean and static contact to an undoped sheet, unlike a metal that is evaporated straight onto one. The free sheet's edges are moved rigidly, which leaves out the contact's screening of the gap and the mixing of their states. Barriers read from transistors can be far lower. Only pure Fe, Co and Ni have spin, and no charge density wave is looked for, though a contact's free top layer can relax into one. The sheet can shift one thin slab's work function by up to about 0.3 eV.", "definitions": "The electron barrier is the sheet's conduction edge less the Fermi level, and the hole barrier the Fermi level less its valence edge. The spacing is between the two facing planes of atoms. The work of separation parts the two without letting either relax.", "free_sheet": {"structure": "2H", "lattice_A": [3.17, 3.17], "ionisation_energy_eV": 5.89, "electron_affinity_eV": 3.823}, "values": {"electron_barrier_eV": 0.387, "hole_barrier_eV": 1.679, "work_function_of_slab_underside_eV": 3.744, "vacuum_level_change_on_adding_sheet_eV": 0.493, "rigid_work_of_separation_J_per_m2": 0.396, "spacing_between_outer_planes_A": 3.075}, "cells": [{"contact_thickness": "5 planes", "contact_strains": [0.029, -0.0256], "area_A2": 139.2, "weight": 0.5, "values": {"electron_barrier_eV": 0.367, "hole_barrier_eV": 1.7, "work_function_of_slab_underside_eV": 3.738, "vacuum_level_change_on_adding_sheet_eV": 0.478, "rigid_work_of_separation_J_per_m2": 0.387, "spacing_between_outer_planes_A": 3.074}, "largest_force_eV_per_A": 0.029, "structure_from_learned_potential": {"cell_A": [[-1.585, 8.235, 0.0], [-15.848, -5.49, 0.0], [0.0, 0.0, 26.662]], "symbols": ["W", "S", "S", "W", "S", "S", "W", "S", "S", "W", "S", "S", "W", "S", "S", "W", "S", "S", "W", "S", "S", "W", "S", "S", "W", "S", "S", "W", "S", "S", "W", "S", "S", "W", "S", "S", "W", "S", "S", "W", "S", "S", "W", "S", "S", "W", "S", "S", "Pb", "Pb", "Pb", "Pb", "Pb", "Pb", "Pb", "Pb", "Pb", "Pb", "Pb", "Pb", "Pb", "Pb", "Pb", "Pb", "Pb", "Pb", "Pb", "Pb", "Pb", "Pb", "Pb", "Pb", "Pb", "Pb", "Pb", "Pb", "Pb", "Pb", "Pb", "Pb", "Pb", "Pb", "Pb", "Pb", "Pb", "Pb", "Pb", "Pb"], "positions_A": [[-25.644, -0.665, 18.097], [-25.65, 1.162, 19.662], [-25.644, 1.16, 16.527], [-27.229, 2.075, 18.094], [-27.237, 3.906, 19.66], [-27.234, 3.906, 16.54], [-22.486, -0.671, 18.096], [-22.478, 1.164, 19.658], [-22.482, 1.162, 16.54], [-24.07, 2.078, 18.099], [-24.065, 3.909, 19.66], [-24.07, 3.904, 16.531], [-25.65, 4.825, 18.099], [-25.65, 6.652, 19.662], [-25.65, 6.65, 16.526], [-19.31, -0.666, 18.087], [-19.312, 1.161, 19.653], [-19.309, 1.161, 16.519], [-20.891, 2.077, 18.088], [-20.895, 3.906, 19.653], [-20.898, 3.906, 16.522], [-22.481, 4.816, 18.09], [-22.479, 6.65, 19.654], [-22.486, 6.65, 16.54], [-17.732, 2.074, 18.093], [-17.728, 3.908, 19.654], [-17.724, 3.906, 16.535], [-19.315, 4.822, 18.09], [-19.313, 6.652, 19.652], [-19.312, 6.65, 16.523], [-14.557, 2.081, 18.089], [-14.56, 3.907, 19.655], [-14.555, 3.909, 16.519], [-16.138, 4.822, 18.088], [-16.143, 6.652, 19.652], [-16.141, 6.654, 16.524], [-17.727, 7.563, 18.089], [-17.728, 9.396, 19.653], [-17.727, 9.396, 16.534], [-11.392, 2.071, 18.095], [-11.39, 3.907, 19.659], [-11.386, 3.908, 16.556], [-12.98, 4.823, 18.095], [-12.976, 6.655, 19.655], [-12.97, 6.654, 16.538], [-14.562, 7.571, 18.088], [-14.562, 9.398, 19.654], [-14.561, 9.398, 16.52], [-0.059, 0.043, 13.615], [-2.614, 2.422, 13.666], [-6.156, -1.039, 13.639], [-5.108, 4.794, 13.612], [-8.742, 1.406, 13.64], [-12.282, -2.106, 13.637], [-11.317, 3.797, 13.59], [-14.817, 0.318, 13.701], [-14.405, 3.221, 12.009], [-15.38, -2.56, 12.011], [-3.09, -0.495, 11.997], [-2.056, 5.329, 12.011], [-5.643, 1.891, 12.028], [-9.234, -1.515, 12.026], [-8.212, 4.306, 12.011], [-11.801, 0.839, 12.051], [-11.292, 3.774, 10.27], [-12.282, -2.059, 10.27], [0.0, 0.0, 10.27], [-14.857, 0.343, 10.27], [-2.575, 2.402, 10.27], [-6.141, -1.029, 10.27], [-5.15, 4.804, 10.27], [-8.716, 1.372, 10.27], [-8.221, 4.289, 8.491], [-9.212, -1.544, 8.491], [-14.362, 3.26, 8.491], [-11.787, 0.858, 8.491], [-15.352, -2.573, 8.491], [-3.07, -0.515, 8.491], [-2.08, 5.318, 8.491], [-5.646, 1.887, 8.491], [-5.15, 4.804, 7.0], [-6.141, -1.029, 7.0], [-11.292, 3.774, 7.0], [-8.716, 1.372, 7.0], [-12.282, -2.059, 7.0], [0.0, 0.0, 7.0], [-14.857, 0.343, 7.0], [-2.575, 2.402, 7.0]]}, "structure_after_dft": {"cell_A": [[-1.585, 8.235, 0.0], [-15.848, -5.49, 0.0], [0.0, 0.0, 26.662]], "symbols": ["W", "S", "S", "W", "S", "S", "W", "S", "S", "W", "S", "S", "W", "S", "S", "W", "S", "S", "W", "S", "S", "W", "S", "S", "W", "S", "S", "W", "S", "S", "W", "S", "S", "W", "S", "S", "W", "S", "S", "W", "S", "S", "W", "S", "S", "W", "S", "S", "Pb", "Pb", "Pb", "Pb", "Pb", "Pb", "Pb", "Pb", "Pb", "Pb", "Pb", "Pb", "Pb", "Pb", "Pb", "Pb", "Pb", "Pb", "Pb", "Pb", "Pb", "Pb", "Pb", "Pb", "Pb", "Pb", "Pb", "Pb", "Pb", "Pb", "Pb", "Pb", "Pb", "Pb", "Pb", "Pb", "Pb", "Pb", "Pb", "Pb"], "positions_A": [[-25.645, -0.665, 18.15], [-25.646, 1.164, 19.713], [-25.65, 1.163, 16.574], [-27.232, 2.078, 18.152], [-27.233, 3.909, 19.714], [-27.239, 3.908, 16.59], [-22.482, -0.671, 18.146], [-22.477, 1.161, 19.707], [-22.48, 1.159, 16.583], [-24.065, 2.077, 18.145], [-24.065, 3.906, 19.71], [-24.068, 3.905, 16.573], [-25.648, 4.823, 18.146], [-25.648, 6.652, 19.712], [-25.652, 6.651, 16.57], [-19.308, -0.666, 18.138], [-19.309, 1.162, 19.703], [-19.312, 1.163, 16.562], [-20.893, 2.076, 18.14], [-20.893, 3.906, 19.705], [-20.899, 3.906, 16.573], [-22.482, 4.817, 18.146], [-22.476, 6.651, 19.706], [-22.482, 6.647, 16.586], [-17.729, 2.078, 18.139], [-17.727, 3.909, 19.702], [-17.728, 3.912, 16.577], [-19.313, 4.825, 18.139], [-19.31, 6.654, 19.702], [-19.311, 6.654, 16.567], [-14.556, 2.081, 18.136], [-14.563, 3.908, 19.704], [-14.555, 3.913, 16.564], [-16.141, 4.824, 18.137], [-16.143, 6.654, 19.701], [-16.139, 6.656, 16.567], [-17.726, 7.568, 18.137], [-17.727, 9.399, 19.7], [-17.727, 9.401, 16.573], [-11.391, 2.076, 18.154], [-11.389, 3.91, 19.714], [-11.388, 3.909, 16.603], [-12.977, 4.825, 18.149], [-12.977, 6.656, 19.711], [-12.967, 6.656, 16.586], [-14.558, 7.572, 18.139], [-14.565, 9.398, 19.707], [-14.555, 9.401, 16.566], [-0.014, -0.009, 13.506], [-2.577, 2.422, 13.509], [-6.144, -1.012, 13.502], [-5.131, 4.835, 13.5], [-8.71, 1.381, 13.502], [-12.297, -2.08, 13.502], [-11.293, 3.769, 13.475], [-14.858, 0.311, 13.519], [-14.374, 3.229, 12.004], [-15.355, -2.59, 11.986], [-3.078, -0.496, 11.986], [-2.064, 5.32, 11.988], [-5.634, 1.906, 12.001], [-9.215, -1.537, 12.0], [-8.205, 4.303, 11.994], [-11.785, 0.838, 12.008], [-11.292, 3.774, 10.205], [-12.282, -2.059, 10.205], [0.0, 0.0, 10.205], [-14.857, 0.343, 10.205], [-2.575, 2.402, 10.205], [-6.141, -1.029, 10.205], [-5.15, 4.804, 10.205], [-8.716, 1.372, 10.205], [-8.221, 4.289, 8.45], [-9.212, -1.544, 8.45], [-14.362, 3.26, 8.45], [-11.787, 0.858, 8.45], [-15.352, -2.573, 8.45], [-3.07, -0.515, 8.45], [-2.08, 5.318, 8.45], [-5.646, 1.887, 8.45], [-5.15, 4.804, 6.972], [-6.141, -1.029, 6.972], [-11.292, 3.774, 6.972], [-8.716, 1.372, 6.972], [-12.282, -2.059, 6.972], [0.0, 0.0, 6.972], [-14.857, 0.343, 6.972], [-2.575, 2.402, 6.972]]}}, {"contact_thickness": "6 planes", "contact_strains": [0.029, -0.0256], "area_A2": 139.2, "weight": 0.5, "values": {"electron_barrier_eV": 0.407, "hole_barrier_eV": 1.659, "work_function_of_slab_underside_eV": 3.749, "vacuum_level_change_on_adding_sheet_eV": 0.509, "rigid_work_of_separation_J_per_m2": 0.405, "spacing_between_outer_planes_A": 3.076}, "largest_force_eV_per_A": 0.027, "structure_from_learned_potential": {"cell_A": [[-1.585, 8.235, 0.0], [-15.848, -5.49, 0.0], [0.0, 0.0, 28.561]], "symbols": ["W", "S", "S", "W", "S", "S", "W", "S", "S", "W", "S", "S", "W", "S", "S", "W", "S", "S", "W", "S", "S", "W", "S", "S", "W", "S", "S", "W", "S", "S", "W", "S", "S", "W", "S", "S", "W", "S", "S", "W", "S", "S", "W", "S", "S", "W", "S", "S", "Pb", "Pb", "Pb", "Pb", "Pb", "Pb", "Pb", "Pb", "Pb", "Pb", "Pb", "Pb", "Pb", "Pb", "Pb", "Pb", "Pb", "Pb", "Pb", "Pb", "Pb", "Pb", "Pb", "Pb", "Pb", "Pb", "Pb", "Pb", "Pb", "Pb", "Pb", "Pb", "Pb", "Pb", "Pb", "Pb", "Pb", "Pb", "Pb", "Pb", "Pb", "Pb", "Pb", "Pb", "Pb", "Pb", "Pb", "Pb"], "positions_A": [[-25.648, -0.658, 19.996], [-25.654, 1.169, 21.561], [-25.646, 1.168, 18.428], [-27.233, 2.083, 19.993], [-27.241, 3.914, 21.559], [-27.237, 3.914, 18.44], [-22.488, -0.664, 19.997], [-22.483, 1.17, 21.559], [-22.484, 1.168, 18.442], [-24.072, 2.085, 19.999], [-24.07, 3.915, 21.561], [-24.073, 3.91, 18.434], [-25.655, 4.831, 19.998], [-25.654, 6.658, 21.561], [-25.652, 6.657, 18.428], [-19.314, -0.659, 19.99], [-19.314, 1.168, 21.555], [-19.314, 1.169, 18.424], [-20.895, 2.084, 19.992], [-20.898, 3.914, 21.556], [-20.901, 3.912, 18.429], [-22.484, 4.823, 19.993], [-22.483, 6.658, 21.556], [-22.487, 6.656, 18.442], [-17.735, 2.083, 19.993], [-17.732, 3.916, 21.555], [-17.73, 3.915, 18.436], [-19.319, 4.83, 19.992], [-19.315, 6.66, 21.553], [-19.315, 6.658, 18.427], [-14.561, 2.089, 19.987], [-14.563, 3.915, 21.554], [-14.561, 3.917, 18.421], [-16.143, 4.831, 19.989], [-16.146, 6.661, 21.552], [-16.145, 6.662, 18.426], [-17.731, 7.572, 19.99], [-17.731, 9.404, 21.552], [-17.733, 9.405, 18.434], [-11.396, 2.08, 19.992], [-11.394, 3.915, 21.556], [-11.39, 3.916, 18.451], [-12.983, 4.831, 19.992], [-12.98, 6.663, 21.553], [-12.973, 6.662, 18.436], [-14.564, 7.579, 19.987], [-14.566, 9.405, 21.552], [-14.565, 9.406, 18.421], [-0.049, 0.024, 15.457], [-2.606, 2.429, 15.504], [-6.163, -1.008, 15.487], [-5.111, 4.824, 15.456], [-8.728, 1.411, 15.483], [-12.292, -2.12, 15.477], [-11.312, 3.788, 15.428], [-14.82, 0.298, 15.564], [-14.408, 3.196, 13.968], [-15.392, -2.567, 13.953], [-3.1, -0.478, 13.947], [-2.05, 5.331, 13.962], [-5.632, 1.916, 13.965], [-9.251, -1.51, 13.968], [-8.21, 4.326, 13.964], [-11.794, 0.827, 13.992], [-11.292, 3.774, 11.975], [-12.282, -2.059, 11.975], [0.0, 0.0, 11.975], [-14.857, 0.343, 11.975], [-2.575, 2.402, 11.975], [-6.141, -1.029, 11.975], [-5.15, 4.804, 11.975], [-8.716, 1.372, 11.975], [-8.221, 4.289, 10.411], [-9.212, -1.544, 10.411], [-14.362, 3.26, 10.411], [-11.787, 0.858, 10.411], [-15.352, -2.573, 10.411], [-3.07, -0.515, 10.411], [-2.08, 5.318, 10.411], [-5.646, 1.887, 10.411], [-5.15, 4.804, 8.445], [-6.141, -1.029, 8.445], [-11.292, 3.774, 8.445], [-8.716, 1.372, 8.445], [-12.282, -2.059, 8.445], [0.0, 0.0, 8.445], [-14.857, 0.343, 8.445], [-2.575, 2.402, 8.445], [-2.08, 5.318, 7.0], [-3.07, -0.515, 7.0], [-8.221, 4.289, 7.0], [-5.646, 1.887, 7.0], [-9.212, -1.544, 7.0], [-14.362, 3.26, 7.0], [-11.787, 0.858, 7.0], [-15.352, -2.573, 7.0]]}, "structure_after_dft": {"cell_A": [[-1.585, 8.235, 0.0], [-15.848, -5.49, 0.0], [0.0, 0.0, 28.561]], "symbols": ["W", "S", "S", "W", "S", "S", "W", "S", "S", "W", "S", "S", "W", "S", "S", "W", "S", "S", "W", "S", "S", "W", "S", "S", "W", "S", "S", "W", "S", "S", "W", "S", "S", "W", "S", "S", "W", "S", "S", "W", "S", "S", "W", "S", "S", "W", "S", "S", "Pb", "Pb", "Pb", "Pb", "Pb", "Pb", "Pb", "Pb", "Pb", "Pb", "Pb", "Pb", "Pb", "Pb", "Pb", "Pb", "Pb", "Pb", "Pb", "Pb", "Pb", "Pb", "Pb", "Pb", "Pb", "Pb", "Pb", "Pb", "Pb", "Pb", "Pb", "Pb", "Pb", "Pb", "Pb", "Pb", "Pb", "Pb", "Pb", "Pb", "Pb", "Pb", "Pb", "Pb", "Pb", "Pb", "Pb", "Pb"], "positions_A": [[-25.649, -0.658, 19.982], [-25.65, 1.171, 21.546], [-25.651, 1.171, 18.408], [-27.235, 2.086, 19.986], [-27.237, 3.916, 21.548], [-27.24, 3.916, 18.424], [-22.485, -0.661, 19.98], [-22.48, 1.17, 21.542], [-22.483, 1.167, 18.416], [-24.068, 2.086, 19.979], [-24.068, 3.914, 21.544], [-24.072, 3.914, 18.408], [-25.652, 4.831, 19.98], [-25.651, 6.66, 21.545], [-25.654, 6.659, 18.405], [-19.312, -0.658, 19.97], [-19.313, 1.17, 21.536], [-19.314, 1.172, 18.396], [-20.897, 2.083, 19.974], [-20.897, 3.914, 21.538], [-20.901, 3.915, 18.407], [-22.485, 4.826, 19.979], [-22.479, 6.66, 21.54], [-22.485, 6.656, 18.419], [-17.732, 2.088, 19.974], [-17.73, 3.918, 21.536], [-17.732, 3.919, 18.411], [-19.316, 4.833, 19.974], [-19.313, 6.663, 21.535], [-19.314, 6.662, 18.401], [-14.561, 2.088, 19.969], [-14.566, 3.915, 21.537], [-14.558, 3.921, 18.397], [-16.144, 4.833, 19.971], [-16.146, 6.662, 21.534], [-16.142, 6.665, 18.4], [-17.729, 7.578, 19.971], [-17.73, 9.407, 21.534], [-17.731, 9.409, 18.406], [-11.394, 2.085, 19.987], [-11.392, 3.918, 21.548], [-11.39, 3.916, 18.435], [-12.98, 4.833, 19.982], [-12.98, 6.664, 21.544], [-12.97, 6.662, 18.419], [-14.562, 7.579, 19.972], [-14.568, 9.405, 21.539], [-14.558, 9.409, 18.4], [-0.01, -0.005, 15.327], [-2.596, 2.414, 15.353], [-6.169, -1.015, 15.339], [-5.151, 4.831, 15.325], [-8.706, 1.378, 15.339], [-12.298, -2.084, 15.334], [-11.295, 3.769, 15.296], [-14.826, 0.318, 15.357], [-14.385, 3.226, 13.962], [-15.368, -2.587, 13.951], [-3.094, -0.491, 13.951], [-2.067, 5.321, 13.952], [-5.636, 1.905, 13.956], [-9.233, -1.533, 13.95], [-8.204, 4.305, 13.963], [-11.779, 0.839, 13.956], [-11.292, 3.774, 11.933], [-12.282, -2.059, 11.933], [0.0, 0.0, 11.933], [-14.857, 0.343, 11.933], [-2.575, 2.402, 11.933], [-6.141, -1.029, 11.933], [-5.15, 4.804, 11.933], [-8.716, 1.372, 11.933], [-8.221, 4.289, 10.497], [-9.212, -1.544, 10.497], [-14.362, 3.26, 10.497], [-11.787, 0.858, 10.497], [-15.352, -2.573, 10.497], [-3.07, -0.515, 10.497], [-2.08, 5.318, 10.497], [-5.646, 1.887, 10.497], [-5.15, 4.804, 8.528], [-6.141, -1.029, 8.528], [-11.292, 3.774, 8.528], [-8.716, 1.372, 8.528], [-12.282, -2.059, 8.528], [0.0, 0.0, 8.528], [-14.857, 0.343, 8.528], [-2.575, 2.402, 8.528], [-2.08, 5.318, 7.155], [-3.07, -0.515, 7.155], [-8.221, 4.289, 7.155], [-5.646, 1.887, 7.155], [-9.212, -1.544, 7.155], [-14.362, 3.26, 7.155], [-11.787, 0.858, 7.155], [-15.352, -2.573, 7.155]]}}], "run_times": ["starting structure from the learned potential PET-MAD, 2 runs (88 to 96 atoms): 34 to 38 s each on 16 vCPUs (AMD EPYC).", "r²SCAN+rVV10 relaxation in our DFT code (88 atoms): 844 s on 16 vCPUs (AMD EPYC).", "r²SCAN+rVV10 single point in our DFT code, 2 runs (88 to 96 atoms): 69 to 189 s each on 60 vCPUs (AMD EPYC, Intel Xeon).", "r²SCAN+rVV10 single points on the whole and its two parts in our DFT code (88 atoms): 275 s on 16 vCPUs (Intel Xeon).", "r²SCAN+rVV10 relaxation in our DFT code (96 atoms): 453 s on 60 vCPUs (Intel Xeon).", "r²SCAN+rVV10 single points on the whole and its two parts in our DFT code (96 atoms): 116 s on 60 vCPUs (Intel Xeon)."]}